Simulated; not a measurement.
{"formula": "V2MnNiIr2Al2", "space_group": "P-4m2", "property": "orbital make-up of the electronic states", "method": {"name": "r²SCAN, with Löwdin's projections of the states", "program": "our DFT code", "known_error": "In our tests on 61 crystals, our DFT code and VASP agreed within 0.05 eV on a centre and 1 point on a share nine times in ten, but another choice of orbitals often changes a share by 10 to 60% of itself, and typically moves a centre by 0.1 eV, or by 0.3 for an early metal's d and 0.7 for a metal's p."}, "notes": ["Our DFT code projects the states on free atoms' orbitals, made orthogonal by Löwdin's method, and our own script averages over energy, so counts and shares are approximate.", "A shell's centre is the mean energy of the middle 80% of its filled states, over all its element's atoms, and its marks are the means around their 10% and 90% points. Its count includes its share of the bonds, so a formally empty shell has one too.", "Energies are from the Fermi level, and states are counted down to −12 eV, or −17 for V 3d and Al 3p. A shell may have gaps between its marks, so its centre is a mean and needn't be a level. Weight in a distant band can pull a mark far out, and the centre too.", "Densities of states are of both spins, and are converged to about 5%, except beside narrow peaks and in dips. Those at the Fermi level are averaged over about 0.1 eV, so beside a steep edge they take in its tail.", "The rest of the states lies in shells that aren't named, such as most elements' outer s, or in no orbital, as between the atoms. Most metals' empty p shells aren't projected on, so their neighbours' counts and shares take in part of that weight.", "These states are calculated without spin–orbit coupling, which would split Ir 5d.", "The remaining notes are on the crystal's structure and ground state.", "r²SCAN can give a metal moments that are too large, or that the real one lacks, and can choose the wrong order."], "structure": {"cell": {"a": 4.115, "c": 6.258}, "sites": [["V", "2g", 0, 0.5, 0.2404], ["Mn", "1a", 0, 0, 0], ["Ni", "1c", 0.5, 0.5, 0.5], ["Ir", "1b", 0.5, 0.5, 0], ["Ir", "1d", 0, 0, 0.5], ["Al", "2g", 0, 0.5, 0.7384]], "relaxed_in": "r²SCAN", "starting_structure": "a calculated one from the Open Quantum Materials Database"}, "values": {"filled_shells": {"V 3d": {"electrons_per_atom": 3.8, "centre_eV": -2.65, "lower_mark_eV": -5.4, "upper_mark_eV": -0.5}, "Mn 3d": {"electrons_per_atom": 5.8, "centre_eV": -2.63, "lower_mark_eV": -4.8, "upper_mark_eV": -0.7}, "Ni 3d": {"electrons_per_atom": 8.8, "centre_eV": -2.61, "lower_mark_eV": -4.4, "upper_mark_eV": -1.4}, "Ir 5d": {"electrons_per_atom": 8.1, "centre_eV": -4.03, "lower_mark_eV": -5.8, "upper_mark_eV": -1.9}, "Al 3p": {"electrons_per_atom": 2.6, "centre_eV": -4.31, "lower_mark_eV": -7.1, "upper_mark_eV": -1.4}}, "states_at_the_fermi_level_per_eV_per_atom": 0.64, "mean_states_per_eV_per_atom_in_ranges_from_the_fermi_level": {"−1.5 to 0 eV": 0.51, "−0.3 to 0 eV": 0.6, "0 to 0.3 eV": 0.78, "0 to 1.5 eV": 0.97}, "shares_at_the_fermi_level_percent": {"V 3d": 38, "Mn 3d": 19, "Ir 5d": 18, "Ni 3d": 11, "Al 3p": 8, "the rest": 7}, "states_at_the_fermi_level_per_eV_per_atom_of_its_element": {"V 3d": 0.97, "Mn 3d": 0.95, "Ni 3d": 0.56, "Ir 5d": 0.45, "Al 3p": 0.2}}, "ground_state": {"method": "r²SCAN", "program": "our DFT code", "energy_above_hull_meV_per_atom": 91, "magnetic_order": "ferrimagnetic"}, "notes_on_the_results": {"notes": ["Within 1.5 eV of the Fermi level the density of states, per eV and atom and averaged over about 0.1 eV, is highest (1.35) at +0.45 eV. It stays above half of that from +0.08 to +0.83 eV. Within 1.5 eV of the Fermi level it is lowest (0.30) at −0.95 eV."]}, "run_times": {"this_property": ["Our DFT code, r²SCAN single point with density of states (8 atoms, 486 k-points, 2,816-point k-mesh for the density of states, spin-polarised): 58 s on 16 vCPUs (AMD EPYC)."]}}